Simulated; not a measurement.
{"formula": "CsSnI2Cl", "space_group": "Cm", "property": "effective masses", "method": {"name": "r²SCAN+rVV10 without spin–orbit coupling or phonons, as the bare bands' conductivity masses, averaged over each edge's carriers at 300 K", "program": "The DFT code and BoltzTraP2 26.3.1", "known_error": "In our tests against HSE06 with spin–orbit coupling, r²SCAN's mean masses were 8% off for the electrons of 12 semiconductors and 13% off for the holes of nine, which were mostly too light."}, "notes": ["A carrier's mass is the harmonic mean over directions.", "The distance to the next band is the least at one k-point, among the states within 0.1 eV of the edge.", "Spin–orbit coupling on its heavy atoms can change the masses markedly.", "Coordinates of k are in the reciprocal axes of the conventional cell.", "The remaining notes are on the crystal's structure and ground state.", "The ground state's two gaps alone don't show whether spin–orbit coupling has inverted the bands.", "With spin–orbit coupling a gap in r²SCAN+rVV10 is usually too narrow, unless the bands are inverted, so it needn't be nearer the real one than the gap without."], "caution": "The crystal's structure or ground state is in some doubt; see the notes after the results.", "structure": {"cell": {"a": 8.768, "b": 8.794, "c": 5.507, "beta": 90.67}, "sites": [["Cs", "2a", 0, 0, 0], ["Sn", "2a", 0.4743, 0, 0.4872], ["I", "4b", 0.2329, 0.2552, 0.5018], ["Cl", "2a", 0.4551, 0, 0.015]], "relaxed_in": "r²SCAN+rVV10", "starting_structure": "a calculated one, made by putting other elements into a structure from the Materials Project or the Crystallography Open Database and relaxing it with the learned potential PET-OMat"}, "values": {"electron_mass_mₑ": 0.2, "electron_masses_by_direction_mₑ": {"along b": 0.14, "along a": 0.14, "along c": 1.2}, "electron_density_of_states_mass_mₑ": 0.49, "effective_density_of_conduction_states_at_300_K_per_cm3": 8.7e+18, "conduction_bottom_at": "zone-boundary point k = (1, 0, −0.5)", "distance_to_the_next_conduction_band_eV": 0.0, "hole_mass_mₑ": 0.068, "hole_masses_by_direction_mₑ": {"along b": 0.049, "along a": 0.053, "along c": 0.2}, "hole_density_of_states_mass_mₑ": 0.073, "effective_density_of_valence_states_at_300_K_per_cm3": 4.9e+17, "valence_top_at": "zone-boundary point k = (1, 0, −0.5)", "distance_to_the_next_valence_band_eV": 2.18}, "ground_state": {"method": "r²SCAN+rVV10", "program": "dft", "energy_above_hull_meV_per_atom": 35, "magnetic_order": "none"}, "notes_on_the_results": {"notes": ["The remaining notes are on the crystal's structure and ground state.", "In r²SCAN+rVV10, a gap as narrow as this crystal's is often half the real one, or less."]}, "run_times": {"this_property": ["r²SCAN+rVV10 single point with band energies, 2 runs (5 atoms, 108 k-points): 19 s (bands at 5 k-points) and 30 s (bands at 78 k-points) on 4 vCPUs (Intel Xeon).", "r²SCAN+rVV10 single point with band energies, 4 runs (5 atoms, 108 k-points): from 11 s (bands at 320 k-points) to 18 s (bands at 269 k-points) on 16 vCPUs (Intel Xeon), summing to 59 s.", "BoltzTraP2, band interpolation and Boltzmann transport (5 atoms, 3 bands, 602 irreducible k-points): 27 s on 4 vCPUs (AMD EPYC).", "Together these used 21 vCPU-minutes."]}}